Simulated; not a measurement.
{"formula": "La5Cu6", "space_group": "Cmmm", "property": "magnetic ground state among collinear orders", "method": {"name": "r²SCAN", "program": "dft", "known_error": "On metals with no moment on V to Ni or in an f shell in our tests, it told rightly whether a magnet has a net moment or is an antiferromagnet in 4 of 7, gave moments to 7 of 18 that have no magnetic order, and made weak magnets' moments several times too large. Its competing phases and elements may have used any of our builds. Put on one zero, their energies agreed within 0.13 meV per atom in nine of ten, but about one magnetic run in fifty ended in another state."}, "notes": ["The moments are spins alone, and a site's is that within a sphere whose radius is about 0.4 of its atom's shortest bond.", "A label such as La2 counts that element's sites, in the structure's order.", "The polarisation is averaged over about 0.1 eV."], "caution": "Some of these results are doubtful; see the notes after them.", "structure": {"cell": {"a": 4.382, "b": 30.736, "c": 3.905}, "sites": [["La", "2a", 0, 0, 0], ["La", "4i", 0, 0.386, 0], ["La", "4j", 0, 0.1966, 0.5], ["Cu", "4i", 0, 0.2725, 0], ["Cu", "4j", 0, 0.0816, 0.5], ["Cu", "4j", 0, 0.4601, 0.5]], "relaxed_in": "r²SCAN", "starting_structure": "a calculated one from the Alexandria database"}, "values": {"magnetic_order": "ferromagnetic", "kind_of_order_is_decided_in_this_method": false, "net_moment_μB_per_formula_unit": 1.04, "magnetisation_T": 0.046, "site_moments_μB": {"La2": 0.1, "La3": 0.08}, "spin_polarisation_at_fermi_level_percent": 0, "list_of_orders": [{"order": "parallel spins", "energy_meV_per_magnetic_atom": 0}, {"order": "no moments", "energy_meV_per_magnetic_atom": 17.8}]}, "ground_state": {"method": "r²SCAN", "program": "dft", "energy_above_hull_meV_per_atom": 16}, "notes_on_the_results": {"notes": ["By their coarse meshes of k-points, the list's energies can be several meV off.", "The magnetic order is undecided, since a rougher run with opposed spins, which are slight within the atomic spheres, ended near or below parallel spins and wasn't followed up. The values are for the lowest of the other states. DFT often gives a metal weak moments that the real one lacks, so this one's may not be real.", "No state is clearly lower than this one, of those found from seven collinear starts. The list's distances and energies, per magnetic atom, are from rougher runs with fewer k-points, on the structure relaxed from parallel spins. With the two compared states relaxed and with the full k-points, the best other state lies 12.0 meV per magnetic atom higher. One rougher run, whose opposed spins are slight within the atomic spheres, ended 2.8 meV per magnetic atom above parallel spins, and isn't counted among the other states. So parallel spins may lead by less or not at all. The atoms that count as magnetic here are 4/5 of the La."]}}